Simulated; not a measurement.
{"formula": "HfRhAl2", "space_group": "Cmcm", "property": "relaxed structure and formation energy", "method": {"name": "r²SCAN", "program": "dft", "known_error": "On alloys and other crystals with few anions or none in our tests, it missed measured formation enthalpies by 0.05 eV per atom and volumes by 1.5% on average. Its competing phases and elements may have used any of our builds. Put on one zero, their energies agreed within 0.13 meV per atom in nine of ten, but about one magnetic run in fifty ended in another state."}, "notes": ["A learned potential took the relaxation's first steps, and DFT finished it. No distortion of lower symmetry was looked for, except any that an order of spins or orbitals brings, so the crystal may be unstable against one.", "The values with spin–orbit coupling rest on a further run, with no atom moved. All the others leave it out.", "The hull is built from a list of measured and predicted phases of these elements, in the same method. Most of those were relaxed by a learned potential and then loosely by DFT, which in a few left the potential's cell as it was.", "In our tests the cohesive energies of 22 transition metals missed by 0.4 eV per atom on average, and a compound carries its elements' errors in proportion.", "The states at the Fermi level are averaged over about 0.1 eV.", "The formation energy is relative to hcp Hf, fcc Rh and fcc Al.", "Our list of phases has no other structure of this formula, so none was compared."], "structure": {"cell": {"a": 4.135, "b": 9.616, "c": 6.659}, "sites": [["Hf", "4c", 0, 0.0719, 0.25], ["Rh", "4c", 0, 0.7921, 0.25], ["Al", "8f", 0, 0.3614, 0.0503]], "relaxed_in": "r²SCAN", "before_relaxation": {"source": "a guess, made by putting other elements into a known structure and scaling its cell", "space_group": "Cmcm", "cell": {"a": 4.097, "b": 9.615, "c": 6.84}, "sites": [["Hf", "4c", 0, 0.0685, 0.25], ["Rh", "4c", 0, 0.7894, 0.25], ["Al", "8f", 0, 0.355, 0.052]]}}, "values": {"formation_energy_eV_per_atom": -0.802, "energy_above_hull_meV_per_atom": 54, "cohesive_energy_eV_per_atom": 5.55, "band_gap_eV": 0.0, "states_at_fermi_level_per_eV_per_atom": 0.46, "unenhanced_sommerfeld_coefficient_mJ_per_K2_per_mol_of_atoms": 1.07, "density_g_per_cm3": 8.41, "volume_Å3_per_atom": 16.55, "magnetic_order": "none", "formation_energy_with_spin_orbit_eV_per_atom": -0.801, "band_gap_with_spin_orbit_eV": 0.0, "states_at_fermi_level_with_spin_orbit_per_eV_per_atom": 0.45, "dimensions_of_bonding": 3, "is_polar": false, "nearest_neighbours_Å": {"Rh–Al": 2.49, "Hf–Rh": 2.69}, "neighbours": {"Hf": "3 Rh (1 at 2.69 and 2 at 2.96 Å), 10 Al (4 at 2.95, 2 at 3.09 and 4 at 3.18 Å) and 2 Hf at 3.61 Å [2 more Rh at 3.58 Å]", "Rh": "6 Al (2 at 2.49 and 4 at 2.55 Å) and 3 Hf (1 at 2.69 and 2 at 2.96 Å)", "Al": "3 Rh (1 at 2.49 and 2 at 2.55 Å), 4 Al (1 at 2.66, 1 at 2.75 and 2 at 3.05 Å) and 5 Hf (2 at 2.95, 1 at 3.09 and 2 at 3.18 Å)"}, "lowest_mixture_of_other_formulas": [{"formula": "Hf6Rh7Al16", "space_group": "Fm-3m", "share_of_atoms": 0.659, "formation_energy_eV_per_atom": -0.862, "structure_is_from": "the Materials Project"}, {"formula": "HfRhAl", "space_group": "Pnma", "share_of_atoms": 0.204, "formation_energy_eV_per_atom": -0.913, "structure_is_from": "our own calculations"}, {"formula": "Hf2RhAl3", "space_group": "P6_3/mmc", "share_of_atoms": 0.136, "formation_energy_eV_per_atom": -0.742, "structure_is_from": "Alexandria"}], "energy_above_that_mixture_meV_per_atom": 54}, "notes_on_the_results": {"notes": ["No lower state came from starting with parallel or opposed spins."]}, "run_times": {"relaxation_and_ground_state": ["The learned potential PET-MAD, first guess at the structure, which DFT may not use (8 atoms): 11 s on 4 vCPUs (AMD EPYC).", "r²SCAN single point, 8 runs (8 atoms): from 7 s (72 k-points, spin-polarised) to 21 s (240 k-points, spin-polarised, light settings) on 4 vCPUs (AMD EPYC), summing to 1.8 min.", "r²SCAN single point, 4 runs (16 atoms, spin-polarised, light settings): from 11 s (120 k-points) to 17 s (144 k-points) on 16 vCPUs (AMD EPYC), summing to 55 s.", "r²SCAN relaxation, 2 runs (8 atoms): 7 s (800 k-points, 4 steps) and 10 s (288 k-points, 5 steps) on 16 vCPUs (AMD EPYC).", "r²SCAN single point with band energies (8 atoms, 320 k-points, bands at 286 k-points): 9 s on 16 vCPUs (AMD EPYC).", "r²SCAN single point with density of states (8 atoms, 162 k-points, 1,296-point k-mesh for the density of states): 9 s on 16 vCPUs (AMD EPYC).", "r²SCAN+SOC single point with density of states (8 atoms, 162 k-points, 1,296-point k-mesh for the density of states): 24 s on 16 vCPUs (AMD EPYC).", "Together these used 38 vCPU-minutes."]}}